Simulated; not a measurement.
{"formula": "MgCoF4", "space_group": "I4_1md", "property": "orbital make-up of the electronic states", "method": {"name": "r²SCAN+U (U = 2.3 eV on Co), with Löwdin's projections of the states", "program": "our DFT code", "known_error": "In our tests on eleven compounds of Cr to Ni, VASP's U, which acts on other orbitals than our DFT code's, gave the d states 1 to 9 points more of the valence edge, in one made the lowest empty state another band's, and moved the d states' centre up by up to 0.4 eV and the anion's p down by up to 0.6 in the five where those were compared, while another choice of orbitals often changes a share by 10 to 60% of itself."}, "notes": ["Our DFT code projects the states on free atoms' orbitals, made orthogonal by Löwdin's method, and our own script averages over energy, so counts and shares are approximate.", "A shell's centre is the mean energy of the middle 80% of its filled states, over all its element's atoms, and its marks are the means around their 10% and 90% points. Its count includes its share of the bonds, so a formally empty shell has one too.", "What a shell has below the lowest energy that is counted, as in the 2s bands of N, O and F, is left out, so its count can be short.", "Energies are from the valence-band top, and states are counted down to −12 eV. A shell may have gaps between its marks, so its centre is a mean and needn't be a level. Weight in a distant band can pull a mark far out, and the centre too.", "The U lowers the filled states of the shell that it acts on and raises the empty ones, so these figures depend on its size.", "The shares of the highest filled and the lowest empty state are means over any states that are degenerate with them. Those within 0.3 eV can differ, since a flatter band nearby can outweigh that state.", "The rest of the states lies in shells that aren't named, such as most elements' outer s, or in no orbital, as between the atoms. Most metals' empty p shells aren't projected on, so their neighbours' counts and shares take in part of that weight.", "The remaining notes are on the crystal's structure and ground state.", "In our tests on five chlorides and bromides, the gap in r²SCAN with a U was up to 1.5 eV too narrow. We have tested no fluoride, whose gap may be several eV too narrow.", "r²SCAN+U can choose the wrong magnetic order, or give one to a crystal that really has none."], "caution": "The crystal's structure or ground state is in some doubt; see the notes after the results.", "values": {"filled_shells": {"Co 3d": {"electrons_per_atom": 7.1, "centre_eV": -2.12, "lower_mark_eV": -5.4, "upper_mark_eV": -0.1}, "F 2p": {"electrons_per_atom": 5.8, "centre_eV": -4.05, "lower_mark_eV": -5.7, "upper_mark_eV": -2.4}}, "shares_within_0.3_eV_of_the_valence_band_top_percent": {"Co 3d": 88, "F 2p": 12, "the rest": 1}, "shares_within_0.3_eV_of_the_conduction_band_bottom_percent": {"Co 3d": 97, "F 2p": 3}, "shares_of_the_highest_filled_state_percent": {"Co 3d": 83, "F 2p": 16}, "shares_of_the_lowest_empty_state_percent": {"Co 3d": 97, "F 2p": 3, "the rest": 1}}, "structure": {"cell": {"a": 6.591, "c": 6.232}, "sites": [["Mg", "4a", 0, 0, 0], ["Co", "4a", 0, 0, 0.4971], ["F", "8b", 0, 0.1953, 0.7554], ["F", "8b", 0, 0.1979, 0.2411]], "relaxed_in": "r²SCAN+U (U = 2.3 eV on Co)", "starting_structure": "a calculated one from the Alexandria database"}, "ground_state": {"method": "r²SCAN+U", "program": "our DFT code", "energy_above_hull_meV_per_atom": 2, "magnetic_order": "antiferromagnetic"}, "notes_on_the_results": {"notes": ["The remaining notes are on the crystal's structure and ground state.", "The electrons with a U may settle in several states, and this is the lowest that a search found in this cell."]}, "run_times": {"this_property": ["Our DFT code, r²SCAN+U single point with density of states (12 atoms, 6×6×6 k-mesh, 12×12×12 k-mesh for the density of states, spin-polarised): 54 s on 16 vCPUs (AMD EPYC)."]}}